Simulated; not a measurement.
{"formula": "WOCl4", "space_group": "I4mm", "property": "relaxed structure and ground state", "method": {"name": "BLYP", "program": "dft", "in_general": "The crystal is relaxed with density functional theory in a plane-wave PAW code, using BLYP, a GGA functional, with spin. DFT starts from a learned potential's guess (PET-MAD or PET-OMat) where that lies near the starting structure, and from the starting structure too where the guess goes far. A few collinear magnetic orders are tried wherever a moment survives, and the relaxation keeps the starting symmetry unless such an order lowers it. All this is at 0 K, for perfectly ordered crystals, without zero-point energy, spin–orbit coupling, a Hubbard U or long-range dispersion forces."}, "caution": "Some of these results are doubtful; see the notes after them.", "values": {"volume_Å3_per_atom": 73.31, "density_g_per_cm3": 1.29, "formation_energy_eV_per_atom": -1.331, "band_gap_eV": 1.93, "least_direct_gap_eV": 1.97, "magnetic_order": "none"}, "structure": {"cell": {"a": 14.656, "c": 4.096}, "sites": [["W", "2a", 0, 0, 0], ["O", "2a", 0, 0, 0.4241], ["Cl", "8d", 0.1572, 0, 0.9164]], "relaxed_in": "BLYP", "starting_structure": "a measured one from the Crystallography Open Database", "before_relaxation": {"space_group": "I4", "cell": {"a": 8.48, "c": 3.995}, "sites": [["W", "2a", 0, 0, 0], ["O", "2a", 0, 0, 0.455], ["Cl", "8c", 0.0669, 0.7416, 0.9211]]}}, "measured": ["The calculation began from the structure of COD 1537407 (Hess and Hartung, Zeitschrift für anorganische und allgemeine Chemie 344, 157, 1966)."], "notes_on_the_results": {"notes": ["Relaxed WOCl₄: space group I4mm, 6 atoms in the primitive cell, 73.31 Å³ per atom, 1.29 g/cm³", "The crystal began in space group I4 with 6 atoms in the primitive cell, and ended within 0.03 Å of this higher symmetry.", "Neighbours: W has 2 O at 1.74 and 2.36 Å and 4 Cl at 2.33 Å [WO₂Cl₄ octahedron, uneven bonds, angles 82 to 98°]. O has 2 W at 1.74 and 2.36 Å (180° apart). Cl has 1 W at 2.33 Å.", "The strongest bonds, judged by their lengths, form chains, and the shortest contact between those is Cl–Cl at 7.40 Å.", "DFT ends in this structure from a learned potential's guess, which lay near the starting structure.", "Formation energy: −1.331 eV per atom, from bcc W (space group Im-3m), O₂ molecules and Cl₂ molecules.", "Magnetism: no moments survive from a start with parallel spins.", "Band gap (BLYP): 1.93 eV, indirect, from the zone-boundary point k = (0.5, 0, 0.5) to Γ. The least direct gap is 1.97 eV, at the zone-boundary point k = (0.5, 0.5, 0.5). Here k is in the reciprocal axes of the conventional cell."], "on_the_method": {"caveats": ["Its layers, chains or molecules are all but unbound in this functional, so its volume probably depends on where the relaxation stopped."]}}, "run_times": {"this_calculation": ["BLYP single point (6 atoms, 81 k-points, spin-polarised): 4 s on 4 vCPUs (AMD EPYC).", "BLYP relaxation, unconverged, 2 runs (6 atoms, 30 steps): 39 s (81 k-points) and 2.1 min (135 k-points) on 4 vCPUs (AMD EPYC).", "BLYP relaxation, 3 runs (6 atoms): from 8 s (24 k-points, 2 steps) to 41 s (48 k-points, 28 steps) on 4 vCPUs (AMD EPYC), summing to 65 s.", "BLYP single point with band energies, 2 runs (6 atoms, 24 k-points): 9 s (bands at 31 k-points) and 23 s (bands at 48 k-points) on 4 vCPUs.", "Together these used 18 vCPU-minutes."]}}